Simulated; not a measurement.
{"formula": "K2AcNpO6", "space_group": "P2_1/c", "property": "effective masses", "method": {"name": "r²SCAN without spin–orbit coupling or phonons, as the bare bands' conductivity masses, averaged over each edge's carriers at 300 K", "program": "The DFT code and BoltzTraP2 26.3.1"}, "notes": ["A carrier's mass is the harmonic mean over directions.", "The distance to the next band is the least at one k-point, among the states within 0.1 eV of the edge.", "Values are capped at 50 mₑ. A heavier mass is only rough, and the interpolation's noise can make it far too light.", "In reality an actinide's 5f bands are much changed by spin–orbit coupling and by correlation, which are left out, so the figures for any edge that is made of them are only a rough guide.", "Coordinates of k are in the reciprocal axes of the conventional cell.", "The remaining notes are on the crystal's structure and ground state.", "Where empty 5f levels set the gap, that in r²SCAN can be far narrower than a hybrid functional's, and we haven't tested it against measurement.", "With spin–orbit coupling a gap in r²SCAN is usually too narrow, so it needn't be nearer the real one than the gap without."], "caution": "Some of these results are doubtful; see the notes after them.", "structure": {"cell": {"a": 6.25, "b": 6.258, "c": 10.816, "beta": 125.13}, "sites": [["K", "4e", 0.2542, 0.0201, 0.7504], ["Ac", "2a", 0, 0, 0], ["Np", "2d", 0.5, 0, 0.5], ["O", "4e", 0.2148, 0.013, 0.2762], ["O", "4e", 0.2759, 0.6935, 0.0307], ["O", "4e", 0.3423, 0.2435, 0.033]], "relaxed_in": "r²SCAN", "starting_structure": "a calculated one from the Alexandria database"}, "values": {"electron_mass_mₑ": "over 50", "electron_masses_by_direction_mₑ": {"at 24° from [101]": "over 50", "along b": "over 50", "at 12° from [10−1]": "over 50"}, "electron_density_of_states_mass_mₑ": "over 50", "conduction_bottom_at": "Γ", "distance_to_the_next_conduction_band_eV": 0.0, "hole_mass_mₑ": 1.7, "hole_masses_by_direction_mₑ": {"at 6° from [10−1]": 1.5, "at 26° from the normal to the bc plane": 1.6, "along b": 1.9}, "hole_density_of_states_mass_mₑ": 2.3, "effective_density_of_valence_states_at_300_K_per_cm3": 8.8e+19, "valence_top_at": "Γ", "distance_to_the_next_valence_band_eV": 0.0}, "ground_state": {"method": "r²SCAN", "program": "dft", "energy_above_hull_meV_per_atom": 27, "magnetic_order": "none"}, "notes_on_the_results": {"notes": ["Electrons, whose edge lies at Γ: 3100 mₑ at 24° from [101], 3200 along b and 8200 at 12° from [10−1], with a harmonic mean of 4000. Their density-of-states mass, with all bands and valleys, is 51 mₑ. At the edge's own wavevector, the next band lies 0.01 eV higher. Among the states within 0.1 eV of the edge, that vertical distance falls to zero.", "With spin–orbit coupling the conduction bottom is at the zone-boundary point k = (0.5, 0, 0), so the electrons' masses may differ from these.", "The gap of these bands, 1.30 eV, is well under HSE06's with spin–orbit coupling, 2.47, so their edges may be other states than the real ones, or have other shapes.", "A check of the slopes at some points suggests that the interpolation makes the electrons about 9% too heavy."], "on_the_method": {"known_error": "We have no test on bands as narrow as its electrons', whose masses depend strongly on the functional, and whose real carriers often hop as small polarons."}}, "run_times": {"this_property": ["r²SCAN single point with band energies, 5 runs (20 atoms, 36 k-points): from 23 s (bands at 48 k-points) to 78 s (bands at 280 k-points) on 16 vCPUs, summing to 4.6 min.", "r²SCAN single point with band energies (20 atoms, 36 k-points, bands at 14 k-points): 15 s on 4 vCPUs (AMD EPYC).", "BoltzTraP2, band interpolation and Boltzmann transport (20 atoms, 11 bands, 575 irreducible k-points): 17 s on 4 vCPUs (AMD EPYC).", "Together these used 75 vCPU-minutes."]}}